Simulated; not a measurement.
{"formula": "In2SnS", "space_group": "I-42d", "property": "quasiparticle band gap", "method": {"name": "G₀W₀ from HSE06, without phonons or spin–orbit coupling", "program": "dft", "known_error": "We have no test from so narrow a gap in HSE06, and in our tests on six crystals whose gaps in r²SCAN are too narrow to start from, G₀W₀ from HSE06 without spin–orbit coupling was 0.1 to 0.5 eV wider than the measured gap."}, "notes": ["Spin–orbit coupling on In and Sn can narrow the gap by tenths of an eV or more where their p or d states form a band edge, above all a degenerate one.", "The DFT code gives the quasiparticle levels, and our own scripts extrapolate them in plane waves and k-points and interpolate them onto a denser mesh of k-points.", "Coordinates of k are in the reciprocal axes of the conventional cell."], "caution": "Some of these results are doubtful; see the notes after them.", "structure": {"cell": {"a": 6.196, "c": 12.726}, "sites": [["In", "8d", 0.2672, 0.25, 0.125], ["Sn", "4a", 0, 0, 0], ["S", "4b", 0, 0, 0.5]], "relaxed_in": "r²SCAN+rVV10", "starting_structure": "a calculated one from the Alexandria database"}, "values": {"band_gap_eV": 0.33, "gap_type": "direct, or nearly so", "valence_top_at": "Γ", "conduction_bottom_at": "Γ", "least_direct_gap_eV": 0.33, "numerical_error_eV": 0.06, "quasiparticle_weight_at_valence_top": 0.73, "quasiparticle_weight_at_conduction_bottom": 0.75, "gap_between_the_same_states_in_HSE06_eV": 0.29, "gap_between_the_same_states_with_bare_exchange_eV": 4.3, "band_gap_with_spin_orbit_eV": null}, "ground_state": {"method": "r²SCAN+rVV10", "program": "dft", "energy_above_hull_meV_per_atom": 80, "band_gap_eV": 0.0, "band_gap_with_spin_orbit_eV": 0.0, "magnetic_order": "none"}, "notes_on_the_results": {"notes": ["Other k-points, in another valley or along a flat band, lie so near an edge in energy that whether the gap is direct is too close to tell. Taken at face value, the valence band is about as high at a point near k = (0.25, 0, 0.13) as at Γ.", "On 64 k-points, with the screening and the empty bands cut off at 100 eV, G₀W₀'s gap is an unconverged 0.37 eV. Extrapolating the mesh, from 32 and 64 points, changes that by +0.04 eV. Extrapolating the basis, by runs with harder PAW files and cutoffs of up to 260 eV on a coarser mesh, and by a remainder that is fitted to higher cutoffs in small cells, changes it by −0.08 eV. The numerical error is about ±0.06 eV, mostly from the basis.", "A gap as narrow as HSE06's screens too strongly, and one step of GW from it is unreliable.", "The gap with spin–orbit coupling isn't given. The coupling's effect is taken from r²SCAN's band edges, and without a hybrid the crystal has hardly any gap.", "The remaining notes are on the crystal's structure and ground state.", "The ground state's bands, in r²SCAN+rVV10, touch or overlap only slightly, and that functional can close a real gap."]}, "run_times": {"this_property": ["G₀W₀@HSE06 quasiparticle energies with their ground state, 5 runs (8 atoms): from 26 s (4 k-points, 667 bands, 105 eV screening cutoff) to 89 s (4 k-points, 2,395 bands, 260 eV screening cutoff) on 16 vCPUs (AMD EPYC), summing to 4.4 min.", "G₀W₀@HSE06 quasiparticle energies with their ground state (8 atoms, 4 k-points, 601 bands, 100 eV screening cutoff): 32 s on 4 vCPUs (AMD EPYC).", "r²SCAN+rVV10 single point with band energies (8 atoms, 200 k-points, bands at 5 k-points): 11 s on 4 vCPUs (Intel Xeon 6975P-C).", "r²SCAN single point, 2 runs (8 atoms): 3 s (36 k-points) and 13 s (392 k-points) on 4 vCPUs (AMD EPYC).", "r²SCAN single point with band energies, 2 runs (8 atoms, 200 k-points): 8 s (bands at 100 k-points) and 17 s (bands at 280 k-points) on 16 vCPUs (AMD EPYC).", "r²SCAN single point with band energies (8 atoms, 200 k-points, bands at 12 k-points): 19 s on 4 vCPUs (Intel Xeon Platinum 8488C).", "Together these used 83 vCPU-minutes."]}}